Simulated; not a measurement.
{"formula": "PtTe2", "space_group": "R-3m", "property": "optical response and colour of a metal", "method": {"name": "r²SCAN+rVV10", "program": "dft", "known_error": "In our tests on 21 metals, its reflectance near 633 nm missed the measured one by 4 percentage points in the median, but by 19 to 28 in copper, TiN and AuAl₂, and in an earlier test by 38 in VN."}, "notes": ["The spectrum is that of independent particles, without local fields or spin–orbit coupling. The free electrons' damping isn't calculated, but taken as 0.1 eV. The transitions between bands are smeared by 0.1 eV, and their lifetimes, which would smooth peaks and dips, are left out.", "A reflectance is a flat surface's at normal incidence, and the colour is that of its mirror reflection in daylight. They and ε are means over polarisations. The film is free-standing and has that mean ε, and the sunlight is AM1.5G. The sphere is far smaller than the wavelength, and a value for a range is a mean over photon energy. The dip is the lowest clear local minimum from 390 to 750 nm, and its place is only rough.", "Local fields would change ε most for light polarised perpendicular to its layers.", "The lowest plasmon is taken as the first energy at which ε₁ rises through zero with an ε₂ under 2, or under 5 if that zero is sharp. The strongest peak of energy loss can lie far higher. Over 8 eV ε₁ often grazes zero, so the plasmon can be many eV wide, and another zero could have counted. Its energy hasn't been tested against measurement."], "values": {"unscreened_plasma_energy_of_free_electrons_eV": 2.68, "least_unscreened_plasma_energy_over_polarisations_eV": 2.63, "polarisation_of_plasmon_and_onset": "none, as they are those of the mean ε", "lowest_plasmon_eV": 18.66, "interband_onset_eV": 0.35, "reflectance_percent": {"450 nm": 51, "550 nm": 53, "633 nm": 48, "650 nm": 47}, "permittivity_at_633_nm": {"ε1": 11, "ε2": 20}, "dip_in_reflectance": {"wavelength_nm": 690, "reflectance_percent": 46}, "interband_ε2": {"0.5 eV": 6.9, "0.75 eV": 9.6, "1 eV": 13, "1.25 eV": 21, "1.5 eV": 20, "2 eV": 21, "3 eV": 12, "5 eV": 11}, "colour_CIELAB": {"L*": 77, "a*": -2, "b*": 1, "C*": 2}, "sunlight_absorbed_by_an_opaque_piece_percent": 52, "daylight_through_a_10_nm_film_percent": 21, "width_of_hyperbolic_range_eV": 0.0, "absorption_of_a_small_sphere_in_water_um2_per_um3": {"400 to 700 nm": 14, "700 to 1350 nm": 4.2}, "mean_interband_ε2_from_800_to_2500_nm": 15}, "measured": ["Measured on PtTe2 (P-3m1): plasma energy 3.43 eV (in the basal plane, at 10 K, from infrared reflectivity, on a single crystal).", "Measured on PtTe2 (P-3m1): plasma energy 3.43 eV (in the basal plane, 10 K, Drude-Lorentz fit to infrared conductivity)."], "structure": {"cell": {"a": 3.968, "c": 17.907}, "sites": [["Pt", "3a", 0, 0, 0], ["Te", "6c", 0, 0, 0.2549]], "relaxed_in": "r²SCAN+rVV10", "starting_structure": "a calculated one from the Alexandria database"}, "ground_state": {"method": "r²SCAN+rVV10", "program": "dft", "energy_above_hull_meV_per_atom": 26, "magnetic_order": "none"}, "notes_on_the_results": {"notes": ["The free electrons' plasma energy is 2.68 eV (2.7 across c and 2.6 along c). The mean ε₁ first rises through zero at 0.47 eV, but with an ε₂ of 12 that is too damped to count as a plasmon. The lowest zero that is sharp, or has little loss, is the plasmon at 18.66 eV.", "Up to 8 eV, the mean ε₂ of the transitions between bands has local peaks of 24 at 2.1 eV and 12 at 5.2 eV. It first reaches 1 at 0.35 eV. A clear window, in which it stays under 1 just above the plasmon, is looked for only where the plasmon lies under 5 eV.", "At 633 nm, by axis, ε is 12 + 24i across c and 9.3 + 12i along c. Depending on the polarisation, it reflects 52% across c and 40% along c, a contrast of 12 points.", "Between 0.5 and 5 eV, a small sphere of it in water absorbs with its most prominent peak at 3.77 eV, where its cross-section for each volume is 56 μm² per μm³ and ε is −2.1 + 6.0i for the polarisation that absorbs most. The sphere's plasmon needs ε₁ near −3.5 and a small ε₂.", "From 2.53 eV to 4.02 eV, ε₁ is negative for one polarisation and positive for another, and that is the widest of several such stretches. But to count as hyperbolic it has to be larger in size than ε₂ in both, and no such range is 0.05 eV wide. Within that stretch it comes nearest at 3.79 eV, where ε is −1.9 + 5.9i across c and 1.7 + 5.3i along c.", "The remaining notes are on the crystal's structure and ground state.", "The crystal's relaxation began in space group C2/m with 3 atoms in the primitive cell, and ended within 0.03 Å of the higher symmetry of space group R-3m.", "The crystal lies 26 meV per atom above another structure of this formula, a measured one (COD 1537197) in space group P-3m1."]}, "run_times": {"this_property": ["r²SCAN+rVV10 single point with independent-particle optics (3 atoms, 726 k-points, 28 empty bands): 7.7 min on 4 vCPUs (AMD EPYC)."]}}